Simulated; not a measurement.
{"formula": "C9H6F3NOS", "space_group": "P2_1", "property": "electric field gradients and quadrupole couplings", "method": {"name": "r²SCAN+rVV10", "program": "dft", "known_error": "In our tests on 74 crystals, 83 quadrupole couplings of various elements lay typically 10% from the measured ones, and within 25% four times in five, though small ones can be far off."}, "notes": ["The gradients are for atoms at rest. Vzz is the tensor's principal value of largest size. A coupling is the size of eQVzz/h, for the isotope's tabulated quadrupole moment Q (Stone, IAEA, INDC(NDS)-0833, 2021). A site's number counts its element's sites in the structure's order.", "Our tests had no ²H, and no ¹⁴N in a molecule. Where water or a CH₃, NH₃ or NH₄ group turns, a measured coupling is an average, and can be far smaller.", "The remaining notes are on the crystal's structure and ground state.", "In a crystal of molecules, the gap in r²SCAN+rVV10 was typically 35 to 45% narrower than by G₀W₀ in our tests."], "caution": "Some of these results are doubtful; see the notes after them.", "values": {"sites": {"C1": {"Vzz_1e21_V_per_m2": -2.21, "asymmetry": 0.4}, "C2": {"Vzz_1e21_V_per_m2": -2.5, "asymmetry": 0.13}, "C3": {"Vzz_1e21_V_per_m2": 2.21, "asymmetry": 0.86}, "C4": {"Vzz_1e21_V_per_m2": -2.25, "asymmetry": 0.37}, "C5": {"Vzz_1e21_V_per_m2": 2.47, "asymmetry": 0.34}, "C6": {"Vzz_1e21_V_per_m2": -4.37, "asymmetry": 0.02}, "C7": {"Vzz_1e21_V_per_m2": 2.68, "asymmetry": 0.26}, "C8": {"Vzz_1e21_V_per_m2": 2.86, "asymmetry": 0.02}, "C9": {"Vzz_1e21_V_per_m2": 2.87, "asymmetry": 0.03}, "H1": {"Vzz_1e21_V_per_m2": 2.72, "asymmetry": 0.2, "isotope": "2H", "quadrupole_coupling_size_MHz": 0.188, "highest_NQR_line_MHz": 0.15}, "H2": {"Vzz_1e21_V_per_m2": 2.54, "asymmetry": 0.05, "isotope": "2H", "quadrupole_coupling_size_MHz": 0.176, "highest_NQR_line_MHz": 0.134}, "H3": {"Vzz_1e21_V_per_m2": 2.88, "asymmetry": 0.07, "isotope": "2H", "quadrupole_coupling_size_MHz": 0.199, "highest_NQR_line_MHz": 0.152}, "H4": {"Vzz_1e21_V_per_m2": 2.88, "asymmetry": 0.05, "isotope": "2H", "quadrupole_coupling_size_MHz": 0.199, "highest_NQR_line_MHz": 0.152}, "H5": {"Vzz_1e21_V_per_m2": 2.91, "asymmetry": 0.06, "isotope": "2H", "quadrupole_coupling_size_MHz": 0.201, "highest_NQR_line_MHz": 0.154}, "H6": {"Vzz_1e21_V_per_m2": 2.86, "asymmetry": 0.06, "isotope": "2H", "quadrupole_coupling_size_MHz": 0.198, "highest_NQR_line_MHz": 0.151}, "O": {"Vzz_1e21_V_per_m2": 17.3, "asymmetry": 0.86, "isotope": "17O", "quadrupole_coupling_size_MHz": 10.7, "highest_NQR_line_MHz": 2.89}, "N": {"Vzz_1e21_V_per_m2": -6.94, "asymmetry": 0.08, "Vzz_axis": "at 54° to its shortest bond (to C)", "isotope": "14N", "quadrupole_coupling_size_MHz": 3.43, "highest_NQR_line_MHz": 2.64}, "S": {"Vzz_1e21_V_per_m2": 16.5, "asymmetry": 0.67, "isotope": "33S", "quadrupole_coupling_size_MHz": 27.6, "highest_NQR_line_MHz": 14.8}, "F1": {"Vzz_1e21_V_per_m2": 27.3, "asymmetry": 0.03}, "F2": {"Vzz_1e21_V_per_m2": 27.0, "asymmetry": 0.02}, "F3": {"Vzz_1e21_V_per_m2": 27.3, "asymmetry": 0.02}}}, "structure": {"cell": {"a": 8.86, "b": 5.373, "c": 9.929, "beta": 105.48}, "sites": [["C", "2a", 0.0326, 0, 0.3121], ["C", "2a", 0.1393, 0.5694, 0.9209], ["C", "2a", 0.1554, 0.0168, 0.4505], ["C", "2a", 0.1704, 0.3555, 0.85], ["C", "2a", 0.2312, 0.6321, 0.0534], ["C", "2a", 0.3006, 0.8671, 0.445], ["C", "2a", 0.2943, 0.1987, 0.9149], ["C", "2a", 0.3535, 0.4744, 0.1157], ["C", "2a", 0.3843, 0.2594, 0.0477], ["H", "2a", 0.0818, 0.0674, 0.6153], ["H", "2a", 0.194, 0.2107, 0.4684], ["H", "2a", 0.2076, 0.7981, 0.1061], ["H", "2a", 0.3176, 0.0336, 0.8611], ["H", "2a", 0.4258, 0.5182, 0.2192], ["H", "2a", 0.4802, 0.1384, 0.0994], ["O", "2a", 0.1014, 0.9225, 0.5595], ["N", "2a", 0.0708, 0.3232, 0.7183], ["S", "2a", 0.0209, 0.2229, 0.1835], ["F", "2a", 0.2684, 0.6235, 0.4223], ["F", "2a", 0.3612, 0.9484, 0.3421], ["F", "2a", 0.4131, 0.8864, 0.5653]], "relaxed_in": "r²SCAN+rVV10", "starting_structure": "a measured one from the Crystallography Open Database"}, "ground_state": {"method": "r²SCAN+rVV10", "program": "dft", "energy_above_hull_meV_per_atom": 281, "magnetic_order": "none"}, "notes_on_the_results": {"notes": ["Among the atoms of N, Vzz lies along 2 different directions.", "By Löwdin's projections, N's p orbital along the axis of Vzz holds 1.52 electrons, and the two across it 1.18 each on average. These counts move charge from anions to cations, so they compare only between sites with like neighbours, and to about 0.03 electron. In our tests such counts followed large changes of a gradient, but not always those of about 10%.", "Where the asymmetry is near 1, Vzz's sign and axis say little.", "The remaining notes are on the crystal's structure and ground state.", "Its volume ends 8% smaller than in the measured structure from which it began. The calculation leaves out thermal and zero-point expansion."]}, "run_times": {"this_property": ["r²SCAN+rVV10 single point with electric field gradients (42 atoms, 96 k-points): 24 s on 16 vCPUs (AMD EPYC).", "r²SCAN+rVV10 single point (42 atoms, 96 k-points): 43 s on 16 vCPUs (AMD EPYC).", "Together these used 18 vCPU-minutes."]}}